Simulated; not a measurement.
{"formula": "CeIrSi2", "space_group": "Cmcm", "property": "magnetic moments under pressure", "method": {"name": "r²SCAN, from cells of slightly less and more volume with the shape and atoms relaxed, at 0 K", "program": "dft", "known_error": "In our tests of r²SCAN on three strongly magnetic metals, the net moment's fall with pressure was within 12% of the measured one in two of them, but three times too small in YFe₂, and in 29 crystals whose d ln m/d ln V was 1 or more, another meta-GGA found no magnetic order in half, and typically differed by a factor of two in the rest."}, "notes": ["The values leave out spin–orbit coupling.", "The remaining notes are on the crystal's structure and ground state.", "r²SCAN leaves the 4f electron of trivalent Ce at the Fermi level, which can make an insulator a metal. A partly filled 4f shell has several states in r²SCAN, and a calculation can end in one that is up to 0.1 eV per atom above the lowest.", "r²SCAN can give a metal moments that are too large, or that the real one lacks, and can choose the wrong order."], "caution": "Some of these results are doubtful; see the notes after them.", "structure": {"cell": {"a": 4.221, "b": 16.814, "c": 4.188}, "sites": [["Ce", "4c", 0, 0.1068, 0.25], ["Ir", "4c", 0, 0.3222, 0.25], ["Si", "4c", 0, 0.4625, 0.25], ["Si", "4c", 0, 0.7503, 0.25]], "relaxed_in": "r²SCAN", "starting_structure": "a calculated one from the Materials Project"}, "values": {"log_moment_slope_with_log_volume": 3.09, "hydrostatic_bulk_modulus_GPa": 125}, "ground_state": {"method": "r²SCAN", "program": "dft", "energy_above_hull_meV_per_atom": 8, "magnetic_order": "antiferromagnetic"}, "notes_on_the_results": {"notes": ["With 2% less and more volume (steps of 0.02 in ln V), and the shape and atoms relaxed, in the same magnetic order, the pressure changes by +2.61 and −2.39 GPa, which is a bulk modulus of 125 GPa. Each 1% of volume changes a by 0.45%, b by 0.23% and c by 0.32%.", "The integral of the spin density's size, which is 0.20 μB per atom, changes by −6.69% when squeezed and by +5.68% when stretched, so d ln m/d ln V is 3.09.", "Its elastic constants didn't settle whether the structure is mechanically stable, and these results are for it with its symmetry kept.", "The remaining notes are on the crystal's structure and ground state.", "A further run with spin–orbit coupling ended with markedly other moments than the ground state's, which may or may not be the coupling's doing."]}, "run_times": {"this_property": ["r²SCAN relaxation in a fixed cell, 8 runs (8 atoms, 576 k-points, spin-polarised): from 2.0 min (1 step) to 4.0 min (5 steps) on 16 vCPUs (AMD EPYC), summing to 24 min."]}}